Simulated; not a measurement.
{"formula": "Bi3InMo2O12", "space_group": "C2/c", "property": "point defect", "of": {"defect": "In on Mo's site"}, "method": {"name": "HSE06 supercell at one k-point, with the atoms held where r²SCAN left them after a search in PBEsol, and corrected for its size", "program": "VASP 6.6.1, with our DFT code for the band gap and the permittivities, and pydefect 0.10.1 for the correction", "known_error": "This sort of defect wasn't checked systematically, but donors' levels deeper than 0.1 eV were 0.3 eV from measured ones on average, and anion vacancies' 0.5 eV; it binds localised holes less deeply than our study in r²SCAN, by up to 2 eV in the widest gaps."}, "notes": ["Charges from +3 to −3 were calculated, in a supercell of 72 atoms whose images lie 10.6 Å apart. There, at one mean-value k-point, away from Γ, VASP relaxed 23 defect structures with PBEsol, and then, with r²SCAN, the best at each charge that the defect held. A relaxation stops, often at its first step in the second functional, once it is predicted to gain under 4 meV more in the first or 8 meV in the second, and that gain is counted. One that runs out of steps may have up to 50 meV left. The size correction (after Kumagai and Oba) uses a static permittivity of 21 to 27 by axis.", "Each charge's spin was chosen at a k-point that splits degenerate levels, and in PBEsol unless another came close there, so a higher one may be the true one. This In has no valence electron left to give once the defect's charge is −3, so at +3 the further holes are on the host's atoms. Only the nearest neighbours are listed, so longer bonds may be left out.", "The remaining notes are on the crystal's structure and ground state.", "With spin–orbit coupling a gap in r²SCAN is usually too narrow, so it needn't be nearer the real one than the gap without."], "caution": "Some of these results are doubtful; see the notes after them.", "values": {"host_band_gap_eV": 3.96, "stable_charges": null, "transition_levels": [{"charges": "+3/+1", "above_valence_band_eV": 0.23, "below_conduction_band_eV": 3.72}, {"charges": "+1/0", "above_valence_band_eV": 0.67, "below_conduction_band_eV": 3.29}, {"charges": "0/-3", "above_valence_band_eV": null, "below_conduction_band_eV": null}]}, "structure": {"cell": {"a": 17.058, "b": 11.62, "c": 5.37, "beta": 104.87}, "sites": [["Bi", "4e", 0, 0.1601, 0.25], ["Bi", "8f", 0.1563, 0.3822, 0.4352], ["In", "4e", 0, 0.5937, 0.25], ["Mo", "8f", 0.1683, 0.1276, 0.9274], ["O", "8f", 0.0516, 0.2921, 0.5255], ["O", "8f", 0.0854, 0.477, 0.0869], ["O", "8f", 0.0957, 0.0428, 0.7197], ["O", "8f", 0.1159, 0.2146, 0.118], ["O", "8f", 0.2163, 0.2126, 0.7381], ["O", "8f", 0.2466, 0.045, 0.1326]], "relaxed_in": "r²SCAN", "starting_structure": "a guess, made by putting other elements into another crystal's structure, and relaxing or resizing it with learned potentials"}, "ground_state": {"method": "r²SCAN", "program": "our DFT code", "energy_above_hull_meV_per_atom": 0, "magnetic_order": "none"}, "notes_on_the_results": {"notes": ["VASP then ran HSE06 on eight of the defect's structures and on the perfect cell, with the atoms held. Those are the states that were stable in r²SCAN or might become so, and the hybrid hasn't tested any other charge. The valence-band top is the perfect cell's highest level, moved by r²SCAN's step from its k-point to the true top, and the gap of 4.0 eV is HSE06's by our DFT code. These values leave out spin–orbit coupling, which narrows the ground state's gap by 0.15 eV.", "The study in r²SCAN has these doubts. The closed shell at a charge of −1 came out unstable beside a stable open one, from whose structure it wasn't started. So a lower form or spin of it may have been missed, and its energy and levels aren't settled. By this method a hole also traps itself in the perfect crystal, by 0.35 eV, so no more than the rest of its depth binds it to the defect. The hybrid ran only on its structures, so a level beside a charge of −1 isn't settled here either.", "As the Fermi level rises through the gap, the defect's charge seems to go from +3 to +1, then 0, then −3. (+3/+1) lies 0.23 eV above the valence-band top and 3.72 eV below the conduction-band bottom. It takes more than one electron at once, but there the charge +2 lies 0.03 eV higher, so near that a negative U isn't shown. (+1/0) lies 0.67 eV above the valence-band top and 3.29 eV below the conduction-band bottom. (0/−3) isn't settled, and came out 1.37 eV above the valence-band top and 2.58 eV below the conduction-band bottom. It takes more than one electron at once (negative U), and there the charge −1 lies 0.30 eV higher and −2 lies 0.10 eV higher.", "Counting from the valence-band top, the study from r²SCAN's energies, in the same gap, has (+2/0) at 0.47 eV; (0/−2) at 1.21 eV; (−2/−3) at 1.26 eV. That study's energy at a charge of −2 isn't plain r²SCAN's, whose self-interaction tends to spread a carrier. The trapped hole's energy is taken from its orbital, as calculated in the same structure without that carrier. Not all of that study's levels are settled.", "At a charge of −3, it has 4 O at 2.06 to 2.12 Å, where Mo had 4 O at 1.74 to 1.83 Å. At a charge of 0, with one unpaired electron and 87% of the atoms' spin on two O, it has 6 O at 1.96 to 2.35 Å, where Mo had 4 O at 1.74 to 1.83 Å, and lies 0.6 Å off the site, and one O atom has moved 1.3 Å off its site, and two O have formed a bond of 1.39 Å. At a charge of +1, with two unpaired electrons and 68% of the atoms' spin on four O, it has 6 O at 1.98 to 2.34 Å, where Mo had 4 O at 1.74 to 1.83 Å, and lies 0.7 Å off the site, and one O atom has moved 1.3 Å off its site, and two O have formed a bond of 1.39 Å. At a charge of +3, it has 5 O at 1.99 to 2.30 Å, where Mo had 4 O at 1.74 to 1.83 Å (of which 1 O is now 2.65 Å away), and lies 0.7 Å off the site, and one O atom has moved 1.6 Å off its site, and two O have formed a bond of 1.36 Å.", "At a charge of 0, HSE06 leaves a force of 1.5 eV/Å, net of any in the perfect cell, on an atom, so that state might gain up to some tenths of an eV by relaxing. With self-interaction taken out, the study in r²SCAN traps a hole 1.26 eV from the valence-band top, at a charge of −2. Methods can differ by half an eV or more on such a carrier, even on one structure.", "That near the valence-band top, and at so high a charge, (+3/+1) may not lie in the gap at all, given the error of the correction for the cell's size.", "In the study in r²SCAN, the last hole at a charge of +1 is bound hardly more deeply, if at all, than one that traps itself in the perfect crystal, which gains 0.35 eV with its self-interaction avoided. So it may belong or pass to the host, and that charge may not be stable. In such a compound of Bi and Mo, HSE06's gap may be too wide as well as too narrow, and the levels' depths err with it.", "The remaining notes are on the crystal's structure and ground state.", "The ground state's band edges weren't searched for again with spin–orbit coupling, so its gap with that may be too wide.", "Without spin–orbit coupling, a wide gap in r²SCAN of an oxide of Bi is typically within about 10% of the measured edge of absorption."]}, "run_times": {"this_property": ["Our DFT code, r²SCAN single point (36 atoms, 24 k-points): 15 s on 4 vCPUs (AMD EPYC).", "Our DFT code, r²SCAN single point (36 atoms, 105 k-points): 13 s on 16 vCPUs (AMD EPYC).", "Our DFT code, HSE06 single point with band energies (36 atoms, 12 k-points, bands at 4 k-points): 4.5 min on 16 vCPUs (Intel Xeon).", "Our DFT code, r²SCAN single point with band energies (36 atoms, 45 k-points, bands at 4 k-points): 21 s on 16 vCPUs (Intel Xeon).", "Our DFT code, r²SCAN DFPT Γ-point phonons, permittivity and Born charges with their ground state (36 atoms, 24 k-points, further k-points of its own for the field's response): 4.0 min on 16 vCPUs (Intel Xeon).", "pydefect, finite-size charge corrections, 40 runs: 2 to 6 s each on 4 vCPUs, summing to 1.8 min.", "Its runs, timed or not, include those on the perfect crystal, and the semilocal search for the defect's structures."]}}